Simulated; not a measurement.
{"formula": "As2SeS2", "space_group": "R-3m", "property": "band gap", "method": {"name": "HSE06, without phonons or spin–orbit coupling, but for the values that name the coupling", "program": "dft", "known_error": "In our tests on 150 semiconductors to which it gave 1 to 4 eV, HSE06 missed the measured gap by 0.3 eV on average, and was up to about 1 eV too narrow in ionic ones."}, "notes": ["HSE06's band edges were sought on its k-mesh, at points where the ground state's bands lie at or near their edges, and where its own levels pointed to a narrower gap. So a place that symmetry doesn't fix is usually taken from those bands, and is only rough.", "In our tests on 16 gaps under 4 eV, HSE06 with the coupling was 0.2 eV narrower than measured on average, and it can be 1 eV narrower in an ionic crystal.", "Coordinates of k are in the reciprocal axes of the conventional cell."], "values": {"band_gap_eV": 1.2, "gap_type": "indirect", "valence_top_at": "near k = (0.2, 0, 1.26)", "conduction_bottom_at": "Γ", "least_direct_gap_eV": 1.32, "least_direct_gap_at": "Γ", "band_gap_with_spin_orbit_eV": 1.14}, "measured": ["Measured on As2S2Se (amorphous): optical gap 1.79 eV (298 K, glass; edge at 15% transmission, 0.178 cm thick (absorption about 8 cm-1), optical transmission)."], "structure": {"cell": {"a": 3.665, "c": 27.463}, "sites": [["As", "6c", 0, 0, 0.3988], ["Se", "3a", 0, 0, 0], ["S", "6c", 0, 0, 0.2194]], "relaxed_in": "r²SCAN+rVV10", "starting_structure": "a calculated one from the Alexandria database"}, "ground_state": {"method": "r²SCAN+rVV10", "program": "dft", "energy_above_hull_meV_per_atom": 119, "band_gap_eV": 0.88, "magnetic_order": "none"}, "notes_on_the_results": {"notes": ["The gap with spin–orbit coupling is HSE06's, less the 0.06 eV that the coupling takes from the gap in r²SCAN on this structure.", "The remaining notes are on the crystal's structure and ground state.", "The crystal lies 119 meV per atom above another structure of this formula, one from our own calculations in space group P2_1/c."]}, "run_times": {"this_property": ["HSE06 single point with band energies (5 atoms, 169 k-points, bands at 6 k-points): 17 s on 16 vCPUs (AMD EPYC).", "r²SCAN single point, 2 runs (5 atoms): 5 s (100 k-points) and 8 s (432 k-points) on 4 vCPUs (AMD EPYC).", "r²SCAN single point with band energies, 4 runs (5 atoms, 338 k-points): from 6 s (bands at 24 k-points) to 12 s (bands at 127 k-points) on 4 vCPUs (AMD EPYC), summing to 34 s.", "r²SCAN+SOC single point with band energies (5 atoms, 169 k-points, with a search for the band edges over many further k-points): 11 s on 16 vCPUs (AMD EPYC).", "Together these used 11 vCPU-minutes.", "Of these, the runs added for a study of the band edges with spin–orbit coupling (methods run: r²SCAN, r²SCAN+SOC) used 6.1 vCPU-minutes.", "A calculation may also rest on runs that weren't added for it."]}}